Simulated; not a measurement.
{"formula": "LaSb3O9", "space_group": "Cmcm", "property": "shifts of the vibrations at Γ with pressure", "method": {"name": "harmonic modes at Γ, from force constants by perturbation theory in r²SCAN, in cells with 2% less and more volume, with the shape and atoms relaxed", "program": "The DFT code, with our own scripts for the modes and their slopes", "known_error": "In our tests on 14 insulators without moments, half of 62 measured slopes, all under 10 cm⁻¹ per GPa, were met within 0.4, and nine in ten within 1.1."}, "notes": ["A Grüneisen parameter is −d ln ν/d ln V, and a slope is that times the frequency over the bulk modulus, both at zero pressure and 0 K.", "In our tests, two codes' Grüneisen parameters differed by up to 0.15 for lines above 170 cm⁻¹, and mostly by up to 0.4 for those from 90 to 150, and none under 90 was compared. For a line near 90 cm⁻¹ that pressure softens fast, they were −5.9 and −4.4.", "Polar modes are taken at their transverse frequencies.", "The values leave out spin–orbit coupling.", "The remaining notes are on the crystal's structure and ground state.", "The gap in r²SCAN is typically 20 to 30% too narrow, by our tests."], "structure": {"cell": {"a": 6.556, "b": 8.894, "c": 11.816}, "sites": [["La", "4c", 0, 0.2552, 0.25], ["Sb", "4a", 0, 0, 0], ["Sb", "8f", 0, 0.3783, 0.5917], ["O", "4c", 0, 0.5607, 0.25], ["O", "8f", 0, 0.1638, 0.6151], ["O", "8f", 0, 0.3961, 0.074], ["O", "16h", 0.196, 0.112, 0.0984]], "relaxed_in": "r²SCAN", "starting_structure": "a measured one from the Crystallography Open Database"}, "values": {"highest_mode_slope_cm-1_per_GPa": 6.0, "highest_mode_gruneisen_parameter": 1.03, "least_gruneisen_parameter_of_modes_from_50_cm-1": -5.4, "modes": [{"frequency_cm-1": 56, "symmetry": "B1g", "allowed_in": "Raman", "gruneisen_parameter": -2.1, "slope_cm-1_per_GPa": -0.8, "kinetic_energy_and_motion": "La 78%, O 18%"}, {"frequency_cm-1": 59, "symmetry": "B3u", "allowed_in": "infrared", "gruneisen_parameter": -3.0, "slope_cm-1_per_GPa": -1.2, "kinetic_energy_and_motion": "La 66%, O 18%, Sb 16%"}, {"frequency_cm-1": 61, "symmetry": "Au", "allowed_in": "neither Raman nor infrared", "gruneisen_parameter": -1.0, "slope_cm-1_per_GPa": -0.4, "kinetic_energy_and_motion": "Sb 72%, O 28%"}, {"frequency_cm-1": 84, "symmetry": "B1u", "allowed_in": "infrared", "gruneisen_parameter": 0.9, "slope_cm-1_per_GPa": 0.5, "kinetic_energy_and_motion": "Sb 75%, O 25%"}, {"frequency_cm-1": 96, "symmetry": "B1g", "allowed_in": "Raman", "gruneisen_parameter": -5.4, "slope_cm-1_per_GPa": -3.4, "kinetic_energy_and_motion": "O 83%"}, {"frequency_cm-1": 104, "symmetry": "Ag", "allowed_in": "Raman", "gruneisen_parameter": 2.6, "slope_cm-1_per_GPa": 1.8, "kinetic_energy_and_motion": "La 87%"}, {"frequency_cm-1": 108, "symmetry": "B2u", "allowed_in": "infrared", "gruneisen_parameter": 3.1, "slope_cm-1_per_GPa": 2.2, "kinetic_energy_and_motion": "La 59%, Sb 30%"}, {"frequency_cm-1": 110, "symmetry": "B2g", "allowed_in": "Raman", "gruneisen_parameter": -2.8, "slope_cm-1_per_GPa": -2.1, "kinetic_energy_and_motion": "O 96%"}, {"frequency_cm-1": 145, "symmetry": "B3g", "allowed_in": "Raman", "gruneisen_parameter": -0.2, "slope_cm-1_per_GPa": -0.2, "kinetic_energy_and_motion": "Sb 70%, O 29%"}, {"frequency_cm-1": 155, "symmetry": "B1u", "allowed_in": "infrared", "gruneisen_parameter": 2.9, "slope_cm-1_per_GPa": 3.0, "kinetic_energy_and_motion": "La 68%, Sb 20%"}, {"frequency_cm-1": 156, "symmetry": "B2u", "allowed_in": "infrared", "gruneisen_parameter": 1.3, "slope_cm-1_per_GPa": 1.4, "kinetic_energy_and_motion": "Sb 63%, O 23%"}, {"frequency_cm-1": 156, "symmetry": "Ag", "allowed_in": "Raman", "gruneisen_parameter": 0.8, "slope_cm-1_per_GPa": 0.9, "kinetic_energy_and_motion": "Sb 51%, O 37%"}, {"frequency_cm-1": 163, "symmetry": "B3g", "allowed_in": "Raman", "gruneisen_parameter": 1.8, "slope_cm-1_per_GPa": 2.0, "kinetic_energy_and_motion": "La 88%"}, {"frequency_cm-1": 180, "symmetry": "Au", "allowed_in": "neither Raman nor infrared", "gruneisen_parameter": -0.67, "slope_cm-1_per_GPa": -0.8, "kinetic_energy_and_motion": "O 78%, Sb 22%"}, {"frequency_cm-1": 182, "symmetry": "B1g", "allowed_in": "Raman", "gruneisen_parameter": 0.63, "slope_cm-1_per_GPa": 0.8, "kinetic_energy_and_motion": "Sb 55%, O 42%"}, {"frequency_cm-1": 185, "symmetry": "B1u", "allowed_in": "infrared", "gruneisen_parameter": 0.39, "slope_cm-1_per_GPa": 0.5, "kinetic_energy_and_motion": "Sb 82%, O 17%"}, {"frequency_cm-1": 191, "symmetry": "B3u", "allowed_in": "infrared", "gruneisen_parameter": -0.91, "slope_cm-1_per_GPa": -1.2, "kinetic_energy_and_motion": "O 83%"}, {"frequency_cm-1": 201, "symmetry": "B2g", "allowed_in": "Raman", "gruneisen_parameter": 0.5, "slope_cm-1_per_GPa": 0.7, "kinetic_energy_and_motion": "Sb 65%, O 35%"}, {"frequency_cm-1": 205, "symmetry": "B3u", "allowed_in": "infrared", "gruneisen_parameter": -0.45, "slope_cm-1_per_GPa": -0.6, "kinetic_energy_and_motion": "O 84%"}, {"frequency_cm-1": 236, "symmetry": "Au", "allowed_in": "neither Raman nor infrared", "gruneisen_parameter": 0.13, "slope_cm-1_per_GPa": 0.2, "kinetic_energy_and_motion": "O 73%, Sb 27%"}, {"frequency_cm-1": 239, "symmetry": "B2u", "allowed_in": "infrared", "gruneisen_parameter": 0.77, "slope_cm-1_per_GPa": 1.2, "kinetic_energy_and_motion": "Sb 82%"}, {"frequency_cm-1": 240, "symmetry": "B1g", "allowed_in": "Raman", "gruneisen_parameter": -0.17, "slope_cm-1_per_GPa": -0.3, "kinetic_energy_and_motion": "O 100%"}, {"frequency_cm-1": 241, "symmetry": "B3u", "allowed_in": "infrared", "gruneisen_parameter": 0.47, "slope_cm-1_per_GPa": 0.8, "kinetic_energy_and_motion": "O 72%, Sb 28%"}, {"frequency_cm-1": 247, "symmetry": "B2g", "allowed_in": "Raman", "gruneisen_parameter": 0.02, "slope_cm-1_per_GPa": 0.0, "kinetic_energy_and_motion": "O 81%, Sb 19%"}, {"frequency_cm-1": 249, "symmetry": "B2u", "allowed_in": "infrared", "gruneisen_parameter": 0.91, "slope_cm-1_per_GPa": 1.5, "kinetic_energy_and_motion": "Sb 78%, O 22%"}, {"frequency_cm-1": 257, "symmetry": "B1u", "allowed_in": "infrared", "gruneisen_parameter": 0.78, "slope_cm-1_per_GPa": 1.3, "kinetic_energy_and_motion": "Sb 77%"}, {"frequency_cm-1": 258, "symmetry": "B3g", "allowed_in": "Raman", "gruneisen_parameter": 0.79, "slope_cm-1_per_GPa": 1.4, "kinetic_energy_and_motion": "Sb 61%, O 31%"}, {"frequency_cm-1": 261, "symmetry": "B1g", "allowed_in": "Raman", "gruneisen_parameter": 0.8, "slope_cm-1_per_GPa": 1.4, "kinetic_energy_and_motion": "O 70%, Sb 26%"}, {"frequency_cm-1": 269, "symmetry": "Ag", "allowed_in": "Raman", "gruneisen_parameter": 1.22, "slope_cm-1_per_GPa": 2.2, "kinetic_energy_and_motion": "O 75%, Sb 24%"}, {"frequency_cm-1": 279, "symmetry": "Au", "allowed_in": "neither Raman nor infrared", "gruneisen_parameter": 0.05, "slope_cm-1_per_GPa": 0.1, "kinetic_energy_and_motion": "O 94%"}, {"frequency_cm-1": 296, "symmetry": "B1u", "allowed_in": "infrared", "gruneisen_parameter": -0.05, "slope_cm-1_per_GPa": -0.1, "kinetic_energy_and_motion": "O 81%, Sb 19%"}, {"frequency_cm-1": 301, "symmetry": "B3g", "allowed_in": "Raman", "gruneisen_parameter": 0.21, "slope_cm-1_per_GPa": 0.4, "kinetic_energy_and_motion": "O 59%, Sb 41%"}, {"frequency_cm-1": 304, "symmetry": "B2u", "allowed_in": "infrared", "gruneisen_parameter": 0.72, "slope_cm-1_per_GPa": 1.4, "kinetic_energy_and_motion": "O 93%"}, {"frequency_cm-1": 306, "symmetry": "Ag", "allowed_in": "Raman", "gruneisen_parameter": 0.28, "slope_cm-1_per_GPa": 0.6, "kinetic_energy_and_motion": "Sb 54%, O 46%"}, {"frequency_cm-1": 306, "symmetry": "B3u", "allowed_in": "infrared", "gruneisen_parameter": 0.64, "slope_cm-1_per_GPa": 1.3, "kinetic_energy_and_motion": "O 63%, Sb 36%"}, {"frequency_cm-1": 338, "symmetry": "Au", "allowed_in": "neither Raman nor infrared", "gruneisen_parameter": 1.04, "slope_cm-1_per_GPa": 2.3, "kinetic_energy_and_motion": "Sb 66%, O 34%"}, {"frequency_cm-1": 339, "symmetry": "B2u", "allowed_in": "infrared", "gruneisen_parameter": 1.68, "slope_cm-1_per_GPa": 3.8, "kinetic_energy_and_motion": "O 75%, Sb 25%"}, {"frequency_cm-1": 357, "symmetry": "Ag", "allowed_in": "Raman", "gruneisen_parameter": 1.65, "slope_cm-1_per_GPa": 3.9, "kinetic_energy_and_motion": "O 59%, Sb 41%"}, {"frequency_cm-1": 367, "symmetry": "B3u", "allowed_in": "infrared", "gruneisen_parameter": 0.91, "slope_cm-1_per_GPa": 2.2, "kinetic_energy_and_motion": "O 64%, Sb 36%"}, {"frequency_cm-1": 373, "symmetry": "B2g", "allowed_in": "Raman", "gruneisen_parameter": 0.64, "slope_cm-1_per_GPa": 1.6, "kinetic_energy_and_motion": "O 99%"}, {"frequency_cm-1": 396, "symmetry": "B1g", "allowed_in": "Raman", "gruneisen_parameter": 0.6, "slope_cm-1_per_GPa": 1.6, "kinetic_energy_and_motion": "O 99%"}, {"frequency_cm-1": 400, "symmetry": "B3g", "allowed_in": "Raman", "gruneisen_parameter": 1.16, "slope_cm-1_per_GPa": 3.1, "kinetic_energy_and_motion": "O 99%"}, {"frequency_cm-1": 427, "symmetry": "B1u", "allowed_in": "infrared", "gruneisen_parameter": 1.35, "slope_cm-1_per_GPa": 3.8, "kinetic_energy_and_motion": "O 88%"}, {"frequency_cm-1": 428, "symmetry": "B2g", "allowed_in": "Raman", "gruneisen_parameter": 1.41, "slope_cm-1_per_GPa": 4.0, "kinetic_energy_and_motion": "O 93%"}, {"frequency_cm-1": 429, "symmetry": "B1g", "allowed_in": "Raman", "gruneisen_parameter": 1.5, "slope_cm-1_per_GPa": 4.3, "kinetic_energy_and_motion": "O 90%"}, {"frequency_cm-1": 434, "symmetry": "Ag", "allowed_in": "Raman", "gruneisen_parameter": 1.33, "slope_cm-1_per_GPa": 3.9, "kinetic_energy_and_motion": "O 98%"}, {"frequency_cm-1": 443, "symmetry": "B2u", "allowed_in": "infrared", "gruneisen_parameter": 1.25, "slope_cm-1_per_GPa": 3.7, "kinetic_energy_and_motion": "O 91%"}, {"frequency_cm-1": 448, "symmetry": "B1u", "allowed_in": "infrared", "gruneisen_parameter": 1.24, "slope_cm-1_per_GPa": 3.7, "kinetic_energy_and_motion": "O 67%, Sb 32%; stretches Sb–O"}, {"frequency_cm-1": 488, "symmetry": "B3u", "allowed_in": "infrared", "gruneisen_parameter": 1.11, "slope_cm-1_per_GPa": 3.6, "kinetic_energy_and_motion": "O 99%"}, {"frequency_cm-1": 490, "symmetry": "Au", "allowed_in": "neither Raman nor infrared", "gruneisen_parameter": 1.1, "slope_cm-1_per_GPa": 3.6, "kinetic_energy_and_motion": "O 99%"}, {"frequency_cm-1": 495, "symmetry": "B3g", "allowed_in": "Raman", "gruneisen_parameter": 1.06, "slope_cm-1_per_GPa": 3.5, "kinetic_energy_and_motion": "O 89%"}, {"frequency_cm-1": 497, "symmetry": "B2u", "allowed_in": "infrared", "gruneisen_parameter": 1.24, "slope_cm-1_per_GPa": 4.1, "kinetic_energy_and_motion": "O 76%, Sb 24%; stretches Sb–O"}, {"frequency_cm-1": 498, "symmetry": "Ag", "allowed_in": "Raman", "gruneisen_parameter": 0.99, "slope_cm-1_per_GPa": 3.3, "kinetic_energy_and_motion": "O 88%"}, {"frequency_cm-1": 532, "symmetry": "B1u", "allowed_in": "infrared", "gruneisen_parameter": 0.86, "slope_cm-1_per_GPa": 3.0, "kinetic_energy_and_motion": "O 91%; stretches Sb–O"}, {"frequency_cm-1": 560, "symmetry": "B3g", "allowed_in": "Raman", "gruneisen_parameter": 0.9, "slope_cm-1_per_GPa": 3.4, "kinetic_energy_and_motion": "O 100%; stretches Sb–O"}, {"frequency_cm-1": 570, "symmetry": "Ag", "allowed_in": "Raman", "gruneisen_parameter": 1.05, "slope_cm-1_per_GPa": 4.0, "kinetic_energy_and_motion": "O 100%; stretches Sb–O"}, {"frequency_cm-1": 572, "symmetry": "B2u", "allowed_in": "infrared", "gruneisen_parameter": 0.91, "slope_cm-1_per_GPa": 3.5, "kinetic_energy_and_motion": "O 94%; stretches Sb–O"}, {"frequency_cm-1": 603, "symmetry": "B2g", "allowed_in": "Raman", "gruneisen_parameter": 1.95, "slope_cm-1_per_GPa": 7.8, "kinetic_energy_and_motion": "O 97%; stretches Sb–O"}, {"frequency_cm-1": 609, "symmetry": "B1g", "allowed_in": "Raman", "gruneisen_parameter": 1.85, "slope_cm-1_per_GPa": 7.5, "kinetic_energy_and_motion": "O 97%; stretches Sb–O"}, {"frequency_cm-1": 612, "symmetry": "B1u", "allowed_in": "infrared", "gruneisen_parameter": 1.45, "slope_cm-1_per_GPa": 5.9, "kinetic_energy_and_motion": "O 92%; stretches Sb–O"}, {"frequency_cm-1": 624, "symmetry": "Au", "allowed_in": "neither Raman nor infrared", "gruneisen_parameter": 1.85, "slope_cm-1_per_GPa": 7.7, "kinetic_energy_and_motion": "O 94%; stretches Sb–O"}, {"frequency_cm-1": 629, "symmetry": "B3u", "allowed_in": "infrared", "gruneisen_parameter": 1.79, "slope_cm-1_per_GPa": 7.5, "kinetic_energy_and_motion": "O 94%; stretches Sb–O"}, {"frequency_cm-1": 635, "symmetry": "B3g", "allowed_in": "Raman", "gruneisen_parameter": 1.31, "slope_cm-1_per_GPa": 5.6, "kinetic_energy_and_motion": "O 97%; stretches Sb–O"}, {"frequency_cm-1": 645, "symmetry": "Ag", "allowed_in": "Raman", "gruneisen_parameter": 1.25, "slope_cm-1_per_GPa": 5.4, "kinetic_energy_and_motion": "O 97%; stretches Sb–O"}, {"frequency_cm-1": 669, "symmetry": "B1u", "allowed_in": "infrared", "gruneisen_parameter": 1.34, "slope_cm-1_per_GPa": 6.0, "kinetic_energy_and_motion": "O 95%; stretches Sb–O"}, {"frequency_cm-1": 672, "symmetry": "B2u", "allowed_in": "infrared", "gruneisen_parameter": 1.36, "slope_cm-1_per_GPa": 6.1, "kinetic_energy_and_motion": "O 95%; stretches Sb–O"}, {"frequency_cm-1": 697, "symmetry": "B2u", "allowed_in": "infrared", "gruneisen_parameter": 1.19, "slope_cm-1_per_GPa": 5.5, "kinetic_energy_and_motion": "O 91%; stretches Sb–O"}, {"frequency_cm-1": 706, "symmetry": "B3g", "allowed_in": "Raman", "gruneisen_parameter": 1.28, "slope_cm-1_per_GPa": 6.0, "kinetic_energy_and_motion": "O 98%; stretches Sb–O"}, {"frequency_cm-1": 711, "symmetry": "Ag", "allowed_in": "Raman", "gruneisen_parameter": 1.24, "slope_cm-1_per_GPa": 5.9, "kinetic_energy_and_motion": "O 98%; stretches Sb–O"}, {"frequency_cm-1": 727, "symmetry": "B1u", "allowed_in": "infrared", "gruneisen_parameter": 1.18, "slope_cm-1_per_GPa": 5.7, "kinetic_energy_and_motion": "O 96%; stretches Sb–O"}, {"frequency_cm-1": 775, "symmetry": "B3g", "allowed_in": "Raman", "gruneisen_parameter": 1.07, "slope_cm-1_per_GPa": 5.5, "kinetic_energy_and_motion": "O 97%; stretches Sb–O"}, {"frequency_cm-1": 787, "symmetry": "B2u", "allowed_in": "infrared", "gruneisen_parameter": 1.11, "slope_cm-1_per_GPa": 5.8, "kinetic_energy_and_motion": "O 93%; stretches Sb–O"}, {"frequency_cm-1": 789, "symmetry": "Ag", "allowed_in": "Raman", "gruneisen_parameter": 1.07, "slope_cm-1_per_GPa": 5.7, "kinetic_energy_and_motion": "O 98%; stretches Sb–O"}, {"frequency_cm-1": 847, "symmetry": "B1u", "allowed_in": "infrared", "gruneisen_parameter": 1.06, "slope_cm-1_per_GPa": 6.0, "kinetic_energy_and_motion": "O 98%; stretches Sb–O"}, {"frequency_cm-1": 864, "symmetry": "B3g", "allowed_in": "Raman", "gruneisen_parameter": 1.03, "slope_cm-1_per_GPa": 6.0, "kinetic_energy_and_motion": "O 95%; stretches Sb–O"}], "bulk_modulus_GPa": 150, "percent_change_of_axes_for_1_percent_of_volume": {"a": 0.35, "b": 0.36, "c": 0.29}}, "ground_state": {"method": "r²SCAN", "program": "dft", "energy_above_hull_meV_per_atom": 0, "magnetic_order": "none"}, "notes_on_the_results": {"notes": ["A separate calculation of its harmonic spectrum, by frozen waves, found no imaginary mode at its own wavevectors.", "The remaining notes are on the crystal's structure and ground state.", "The crystal's relaxation began in space group P2_1/m with 26 atoms in the primitive cell, and ended within 0.03 Å of the higher symmetry of space group Cmcm."]}, "run_times": {"this_property": ["r²SCAN relaxation in a fixed cell, 7 runs (26 atoms, 120 k-points): from 18 s (1 step) to 41 s (5 steps) on 16 vCPUs (AMD EPYC), summing to 3.9 min.", "r²SCAN DFPT Γ-point phonons with their ground state, 3 runs (26 atoms, 48 k-points): 79 to 89 s each on 16 vCPUs (AMD EPYC), summing to 4.2 min.", "Together these used 2.2 vCPU-hours."]}}